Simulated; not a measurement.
{"formula": "Cu3VS4", "space_group": "P-43m", "property": "the gap's shift by zero-point motion and by warming, and its slope", "method": {"name": "the gap with temperature, starting from the crystal as relaxed in r²SCAN", "program": "VASP 6.6.1; our DFT code; the learned potential PET-OMAD; the learned potential PET-MAD", "settings": {"functional": "r2SCAN"}, "run_in": "r²SCAN", "by_quantity": ["band gap: r²SCAN's gap plus its shift to 300 K, by r²SCAN's harmonic phonons, and in part a learned potential's expansion of a structure that it relaxed and DFT didn't", "slope of the gap with temperature, zero-point shift of the gap: r²SCAN's harmonic phonons, and in part a learned potential's expansion of a structure that it relaxed and DFT didn't"], "in_general": "Second-order perturbation theory (Allen, Heine and Cardona, non-adiabatic) shifts the ground state's band edges by PBEsol's or r²SCAN's harmonic phonons, corrected for long polar waves. Thermal expansion comes from a learned potential, which relaxes the crystal itself, and its effect from the ground state's method. Anharmonicity, spin–orbit coupling and excitons are omitted. PBE's zero-point shifts mostly lie within 25% of measured ones (Miglio and others, 2020), and slopes are usually too gentle. A run that names no functional takes r²SCAN where the tool allows that for the crystal, and otherwise PBEsol. In our tests on 15 crystals, r²SCAN's zero-point shifts were 40% over measured ones at the median. PBEsol's shifts are ABINIT's or Quantum ESPRESSO 7.5's, with our own pseudopotentials. r²SCAN's are VASP's, from displaced supercells. Our scripts join the sums and work out α, the expansion, supercells' force constants and, outside ABINIT, the longest waves."}, "values": {"zero-point_shift_of_the_gap_with_r²SCAN's_phonons_in_meV": -46, "shift_of_the_gap_at_300_K_from_the_static_crystal's_with_r²SCAN's_phonons_in_meV": -87, "change_of_the_gap_with_temperature_near_300_K_with_r²SCAN's_phonons_in_meV/K": -0.216, "change_of_the_gap_with_temperature_near_300_K_at_a_fixed_lattice_with_r²SCAN's_phonons_in_meV/K": -0.193, "zero-point_shift_of_the_gap_at_a_fixed_lattice_with_r²SCAN's_phonons_in_meV": -42, "shift_of_the_gap_at_300_K_at_a_fixed_lattice_with_r²SCAN's_phonons_in_meV": -79, "band_gap_at_300_K_with_r²SCAN's_phonons_in_eV": 1.1, "Fröhlich_coupling_α_of_the_more_strongly_coupled_carrier_with_r²SCAN's_phonons": 0.2}, "structure": {"cell": {"a": 5.377}, "sites": [["Cu", "3c", 0, 0.5, 0.5], ["V", "1b", 0.5, 0.5, 0.5], ["S", "4e", 0.2634, 0.2634, 0.2634]], "relaxed_in": "r²SCAN", "starting_structure": "a measured one from the Crystallography Open Database"}, "notes_on_the_results": {"notes": ["The gap with temperature, by the non-adiabatic theory of Allen, Heine and Cardona in VASP, with r²SCAN's electrons and harmonic phonons in the ground state's own cell. Between the ground state's band edges this calculation has a gap of 1.20 eV.", "At a fixed lattice, zero-point motion moves the valence edge (at R) by +14 meV and the conduction edge (at X) by −28, and so the gap by −42. At 300 K these are +23, −57 and −79 meV.", "For comparison, the long-range field of polar phonons alone would bind a hole by 5 meV (α = 0.12, with ⟨√m⟩² = 0.87 electron masses), and an electron by 8 meV (α = 0.17, with ⟨√m⟩² = 2 electron masses). That is Fröhlich's αħω, with ε∞ = 6.8, ε₀ = 7.2 and a mean polar phonon of 47 meV. The Born charges and ε∞ are by perturbation theory in our DFT code, with r²SCAN.", "The phonons' mean energy is 29 meV. The atoms' root mean square displacements along one axis at 0 and 300 K are, in pm: S 4.9 and 9.5; V 3.9 and 7.7; Cu 4.9 and 11.1.", "The thermal expansion is by the quasi-harmonic approximation to first order, in the learned potential PET-OMAD, on a structure that the potential relaxed and DFT didn't. Put on the ground state's own cell, it changes the volume by +0.68% at 0 K and +1.29% at 300 K. In r²SCAN that moves the gap by −4 and −8 meV, with a slope of −0.022 meV/K near 300 K. A second learned potential, PET-MAD, gives its own expansion, likewise of a structure that it relaxed, by which the gap in r²SCAN moves by −4 and −8 meV, with a slope of −0.022 meV/K. Such potentials' expansions are typically 10 to 20% off measurement.", "In all, the gap lies −46 meV from the static crystal's at 0 K, and −87 meV at 300 K. Near 300 K it changes by −0.216 meV/K: −0.193 by vibrations and −0.022 by expansion. With r²SCAN's static gap of 1.19 eV, that leaves 1.10 eV at 300 K.", "The phonons were calculated in one supercell, of 64 atoms and with one wave vector for its electrons, and interpolated to a mesh of 16×16×16, with a correction for longer polar waves. Halving that mesh moves the shifts at 0 and 300 K by 1 and 3 meV, and the slope by 0.01 meV/K."], "on_the_method": {"caveats": ["A second learned potential, PET-MAD, gives its own expansion, likewise of a structure that it relaxed, by which the gap in r²SCAN moves by −4 and −8 meV, with a slope of −0.022 meV/K. Such potentials' expansions are typically 10 to 20% off measurement."]}}, "run_times": {"this_calculation": ["Our DFT code, r²SCAN single point, 8 runs (8 atoms): from 4 s (5×5×5 k-mesh) to 5 s (256 k-points) on 4 vCPUs (AMD EPYC), summing to 39 s.", "Our DFT code, r²SCAN DFPT permittivity and Born charges with their ground state (8 atoms, 5×5×5 k-mesh, 6×6×6 k-mesh for the field's response in a reduced basis): 2.0 min on 4 vCPUs (Intel Xeon).", "The learned potential PET-OMAD, relaxation, and quasi-harmonic phonons in supercells (8-atom unit cell): 93 s on 4 vCPUs (AMD EPYC).", "Our DFT code, r²SCAN single point with band energies, 7 runs (8 atoms, 54 k-points): from 5 s (bands at 15 k-points) to 9 s (bands at 19 k-points) on 4 vCPUs, summing to 47 s.", "The learned potential PET-MAD, relaxation, and quasi-harmonic phonons in supercells (8-atom unit cell): 98 s on 4 vCPUs (AMD EPYC)."]}}